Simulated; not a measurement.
{"material": "amorphous SiO₂/largely crystalline HfO₂ with an oxide layer of 75% Nb and 25% Ca", "family": "dipole layers between amorphous silica and largely crystalline hafnia", "design": {"dopant": "Ca", "codopant": "Nb", "share": 75}, "added_cations_1e14_per_cm2": {"Ca": 1.81, "Nb": 5.44}, "method": "Learned potentials made this structure. NEP89 quenched the two films, and PET-MAD relaxed them, and then, with every mass set to 25 u, melted the middle of the stack at 5000 K, held it at 3200 K for 4.5 ps, cooled it to 1400 K in 9 ps and then to 100 K, and relaxed it. r²SCAN at 500 eV (PAW, Γ point, dipole correction) then relaxed it for up to 12 steps, towards 0.12 eV/Å. Atoms tagged 0 stayed where the potentials put them, and those tagged 2 moved as one body. The undoped stacks' and crystalline oxides' values were calculated beforehand in the DFT code, with the same PAW files. A threshold shift is the vacuum step of a blank, which is the same stack with a layer of HfO₂, less this stack's.", "check_against_measurements": "This method missed its check: for six elements, differences between mean shifts were 0.32 V off, where 0.25 was allowed and predicting no change gives 0.44. That supports a large change's direction, and not its size. The other quantities are unchecked. No measured shift was compared for Ca. No measured shift was compared for Nb.", "limits": "There is no silicon channel, gate metal or fixed charge, and the layer was put at the interface by hand. The potentials have no explicit long-range electrostatics. PET-MAD's energies favour large dipoles more than r²SCAN's do, so it probably exaggerates differences between layers. The slab's free faces can set its gap. The melt's height is fixed by an assumed volume for each oxide, which the added thickness mostly repeats.", "note": "This is one small glass. Its step scatters from glass to glass by 0.6 to 1.2 V, depending on the layer, so only the mean of many is a prediction. A state's shares are as the DFT code divides it among the atoms, and another division would give other shares.", "zero_of_the_shifts": "The blank only adds HfO₂ to HfO₂, which should shift nothing, yet its vacuum step lies 0.26 ± 0.05 V from that of the stack with no layer, for an unknown cause. So the zero of these shifts is unsure by about that much, and those from the blank were mostly more negative than the measured ones.", "threshold_shift_of_all_cells_V": {"mean": -0.289, "standard_error": 0.073, "cells": 126, "mean_from_the_stack_with_no_layer": -0.029}, "r2SCAN": {"vacuum_step_hafnia_less_silica_eV": -1.525, "slab_gap_eV": 3.481, "highest_filled_state_shares": {"O": 0.93, "Si": 0.0, "Hf": 0.06, "Ca": 0.0, "Nb": 0.01}, "lowest_empty_state_shares": {"O": 0.34, "Si": 0.0, "Hf": 0.07, "Ca": 0.0, "Nb": 0.59}, "threshold_shift_V": -0.135, "largest_force_left_eV_per_angstrom": 0.058, "dopants": {"Ca": {"effective_coordination_number": 4.53, "oxygen_bond_angstrom": 2.355, "share_of_its_oxygens_on_Si": 0.25, "share_of_its_oxygens_on_Hf": 0.12}, "Nb": {"effective_coordination_number": 4.65, "oxygen_bond_angstrom": 1.928, "share_of_its_oxygens_on_Si": 0.04, "share_of_its_oxygens_on_Hf": 0.72}}, "Si_O_Si_bridges": 47, "oxygens_on_one_Si": 2, "O_O_bonds": 0}, "structure_from_the_learned_potentials": {"cell_angstrom": [10.5, 10.5, 30.0], "elements": "O O O O O O Si O O O O Si O Si O O O O O O Si Si O O O Si O O Si Si O O Si O O O Si Si O O O Si O Si O Si O O O O O Si Si Si O O Si Si O Si O Si O Si O O O Si O O O Si O Hf Hf O O Hf O Hf Hf O O Hf O O Hf O O O O O Hf Hf Hf O O O O O O Hf O Hf O O O Hf O Hf O Hf Hf Hf O O Hf O O O O O O Hf O O O O O O O O Hf O O O Hf Hf O O Hf Hf O O O O O O O Ca O Nb O Nb O O O Nb O Nb O O Nb O Ca O Nb O O", "tags": "0111001010010010101010111001010000101100101101000110011100100100110111011222112211222222211111112221222212221112211111212111122211211221212221111111111111111111111111111", "positions_angstrom": [[5.513, 0.102, 5.782], [9.858, 0.634, 10.152], [0.064, 6.354, 12.357], [6.18, 7.084, 10.517], [1.048, 9.253, 6.546], [4.401, 6.578, 8.67], [4.319, 3.519, 9.886], [0.268, 1.223, 5.741], [5.375, 0.791, 12.804], [9.171, 1.807, 7.727], [7.974, 6.078, 5.613], [4.353, 2.026, 12.486], [6.774, 4.021, 6.591], [9.333, 6.546, 8.355], [7.888, 0.235, 12.709], [2.059, 8.61, 8.859], [5.456, 6.175, 12.857], [5.366, 3.629, 8.673], [9.373, 6.723, 9.975], [2.837, 3.448, 9.233], [5.064, 7.735, 9.573], [8.251, 4.642, 6.391], [4.462, 4.817, 10.853], [8.043, 7.038, 12.29], [0.913, 2.783, 14.117], [6.03, 10.327, 8.796], [4.247, 4.987, 6.628], [6.401, 0.046, 10.374], [10.263, 1.562, 8.88], [2.455, 8.748, 10.392], [8.074, 7.434, 7.8], [4.642, 2.486, 6.374], [9.298, 1.867, 6.107], [9.106, 3.44, 5.669], [0.326, 0.708, 12.655], [2.879, 0.58, 6.281], [6.534, 10.379, 12.008], [1.573, 6.082, 11.794], [4.71, 0.629, 8.255], [7.489, 8.835, 5.686], [2.951, 1.438, 13.076], [4.408, 0.924, 6.666], [2.029, 7.537, 11.329], [1.405, 1.918, 12.857], [7.22, 0.104, 7.743], [4.335, 5.027, 12.459], [5.75, 8.758, 8.559], [9.016, 5.047, 7.781], [2.831, 7.26, 6.725], [1.524, 2.833, 11.533], [1.696, 10.059, 10.92], [1.318, 0.357, 6.661], [1.547, 7.996, 7.452], [1.479, 3.611, 10.122], [2.778, 5.498, 12.746], [1.373, 5.176, 10.468], [7.268, 7.373, 6.366], [4.265, 6.544, 7.048], [6.056, 8.804, 12.505], [5.257, 3.793, 7.06], [1.049, 0.831, 8.198], [6.452, 7.247, 12.094], [5.643, 7.14, 6.406], [7.098, 10.354, 6.131], [4.47, 2.231, 10.872], [4.069, 8.684, 10.459], [0.276, 7.023, 7.734], [0.113, 10.281, 11.325], [4.595, 3.54, 13.119], [0.201, 3.053, 9.342], [8.124, 0.929, 5.469], [9.468, 7.251, 11.525], [2.23, 2.122, 20.527], [0.425, 1.94, 24.1], [0.426, 7.194, 24.099], [5.678, 3.093, 24.522], [5.949, 7.399, 17.424], [5.524, 3.838, 19.04], [9.179, 8.344, 24.523], [9.176, 9.78, 22.995], [0.391, 1.01, 20.364], [8.991, 3.48, 17.09], [2.17, 8.342, 24.525], [7.425, 7.196, 24.104], [7.425, 0.69, 22.514], [3.925, 0.69, 22.512], [2.176, 4.529, 23.002], [5.676, 8.344, 24.531], [9.176, 5.902, 24.472], [8.835, 2.002, 20.212], [5.6, 10.16, 20.969], [2.217, 10.13, 20.757], [2.414, 8.976, 18.994], [0.282, 9.882, 16.667], [7.26, 0.643, 20.383], [0.023, 4.907, 15.609], [7.429, 3.416, 22.707], [3.926, 5.942, 22.517], [0.429, 5.933, 22.519], [5.383, 4.815, 16.916], [0.427, 3.407, 22.71], [3.925, 7.192, 24.103], [5.673, 0.652, 24.469], [2.174, 9.777, 22.993], [2.158, 9.574, 17.096], [0.426, 8.657, 22.7], [2.178, 5.9, 24.473], [5.677, 4.533, 22.998], [4.042, 10.405, 18.771], [3.972, 1.017, 20.459], [9.358, 7.258, 20.668], [5.675, 9.781, 22.999], [9.179, 4.531, 23.001], [7.372, 6.364, 20.417], [5.654, 4.796, 20.854], [0.39, 2.475, 18.989], [2.167, 3.552, 19.033], [2.252, 7.423, 20.687], [2.174, 3.089, 24.53], [7.304, 3.132, 14.924], [3.926, 3.415, 22.713], [7.263, 8.897, 15.421], [2.11, 4.762, 20.832], [3.981, 6.379, 20.461], [0.689, 7.692, 18.757], [9.174, 0.65, 24.467], [3.926, 8.664, 22.714], [0.425, 0.683, 22.515], [9.275, 4.778, 20.864], [3.962, 2.422, 18.605], [7.424, 5.943, 22.519], [9.141, 9.986, 20.741], [0.402, 6.45, 16.816], [9.176, 3.092, 24.527], [5.674, 5.902, 24.471], [4.215, 7.272, 15.43], [7.426, 1.946, 24.096], [0.632, 6.204, 20.428], [7.425, 8.664, 22.712], [2.174, 0.647, 24.466], [3.925, 1.942, 24.098], [9.247, 3.71, 19.172], [0.365, 10.191, 18.84], [0.49, 4.971, 18.759], [7.635, 5.96, 15.844], [5.344, 0.495, 15.953], [6.415, 2.626, 17.564], [8.956, 9.302, 17.451], [2.354, 5.973, 16.896], [7.88, 0.758, 14.856], [3.832, 4.974, 18.953], [7.256, 4.175, 16.345], [3.736, 7.526, 18.606], [7.61, 7.718, 16.82], [7.591, 8.122, 19.205], [6.809, 0.17, 18.44], [9.132, 6.78, 17.792], [0.265, 3.068, 15.894], [9.899, 8.834, 11.523], [5.347, 0.98, 17.677], [5.815, 2.111, 20.239], [0.185, 8.111, 15.776], [4.178, 6.408, 16.989], [7.395, 4.81, 18.917], [5.104, 9.128, 14.701], [1.725, 3.09, 16.93], [9.398, 8.601, 19.24], [5.679, 7.302, 20.679], [10.106, 1.119, 15.849]]}, "structure_after_r2SCAN": {"cell_angstrom": [10.5, 10.5, 30.0], "elements": "O O O O O O Si O O O O Si O Si O O O O O O Si Si O O O Si O O Si Si O O Si O O O Si Si O O O Si O Si O Si O O O O O Si Si Si O O Si Si O Si O Si O Si O O O Si O O O Si O Hf Hf O O Hf O Hf Hf O O Hf O O Hf O O O O O Hf Hf Hf O O O O O O Hf O Hf O O O Hf O Hf O Hf Hf Hf O O Hf O O O O O O Hf O O O O O O O O Hf O O O Hf Hf O O Hf Hf O O O O O O O Ca O Nb O Nb O O O Nb O Nb O O Nb O Ca O Nb O O", "tags": "0111001010010010101010111001010000101100101101000110011100100100110111011222112211222222211111112221222212221112211111212111122211211221212221111111111111111111111111111", "positions_angstrom": [[5.513, 0.102, 5.782], [9.879, 0.651, 10.169], [0.069, 6.366, 12.364], [6.183, 7.092, 10.511], [1.048, 9.253, 6.546], [4.401, 6.578, 8.67], [4.316, 3.527, 9.885], [0.268, 1.223, 5.741], [5.435, 0.833, 12.801], [9.171, 1.807, 7.727], [7.974, 6.078, 5.613], [4.384, 2.049, 12.487], [6.774, 4.021, 6.591], [9.333, 6.546, 8.355], [7.949, 0.327, 12.577], [2.059, 8.61, 8.859], [5.465, 6.196, 12.843], [5.366, 3.629, 8.673], [9.381, 6.728, 9.974], [2.837, 3.448, 9.233], [5.062, 7.738, 9.571], [8.251, 4.642, 6.391], [4.458, 4.828, 10.846], [8.05, 7.044, 12.279], [0.949, 2.941, 13.962], [6.03, 10.327, 8.796], [4.247, 4.987, 6.628], [6.394, 0.066, 10.356], [10.263, 1.562, 8.88], [2.458, 8.74, 10.392], [8.074, 7.434, 7.8], [4.642, 2.486, 6.374], [9.298, 1.867, 6.107], [9.106, 3.44, 5.669], [0.367, 0.708, 12.685], [2.879, 0.58, 6.281], [6.569, 10.408, 11.974], [1.572, 6.073, 11.799], [4.71, 0.629, 8.255], [7.489, 8.835, 5.686], [2.985, 1.46, 13.095], [4.408, 0.924, 6.666], [2.04, 7.507, 11.298], [1.446, 1.931, 12.815], [7.22, 0.104, 7.743], [4.343, 5.045, 12.45], [5.75, 8.758, 8.559], [9.016, 5.047, 7.781], [2.831, 7.26, 6.725], [1.571, 2.731, 11.436], [1.701, 10.044, 10.94], [1.318, 0.357, 6.661], [1.547, 7.996, 7.452], [1.471, 3.598, 10.092], [2.782, 5.489, 12.743], [1.346, 5.142, 10.498], [7.268, 7.373, 6.366], [4.265, 6.544, 7.048], [6.101, 8.842, 12.483], [5.257, 3.793, 7.06], [1.049, 0.831, 8.198], [6.463, 7.272, 12.082], [5.643, 7.14, 6.406], [7.098, 10.354, 6.131], [4.484, 2.244, 10.874], [4.072, 8.685, 10.463], [0.276, 7.023, 7.734], [0.121, 10.286, 11.345], [4.621, 3.562, 13.117], [0.189, 3.067, 9.305], [8.124, 0.929, 5.469], [9.478, 7.258, 11.524], [2.193, 2.482, 20.286], [0.378, 2.315, 23.86], [0.379, 7.57, 23.859], [5.631, 3.468, 24.282], [5.758, 8.012, 16.812], [5.477, 4.195, 18.779], [9.132, 8.719, 24.283], [9.129, 10.154, 22.755], [0.355, 1.345, 20.115], [8.971, 3.802, 16.876], [2.124, 8.717, 24.285], [7.378, 7.571, 23.864], [7.378, 1.065, 22.274], [3.878, 1.065, 22.272], [2.129, 4.904, 22.762], [5.629, 8.719, 24.291], [9.129, 6.277, 24.232], [8.801, 2.356, 20.004], [5.561, 10.536, 20.731], [2.174, 10.493, 20.521], [2.397, 9.332, 18.763], [0.274, 10.188, 16.41], [7.233, 1.004, 20.152], [-0.001, 5.18, 15.34], [7.382, 3.792, 22.467], [3.879, 6.316, 22.277], [0.382, 6.308, 22.279], [5.367, 5.224, 16.731], [0.38, 3.782, 22.47], [3.878, 7.567, 23.863], [5.626, 1.027, 24.229], [2.128, 10.152, 22.754], [2.145, 9.913, 16.865], [0.378, 9.032, 22.46], [2.131, 6.275, 24.233], [5.63, 4.908, 22.758], [4.015, 10.75, 18.551], [3.937, 1.383, 20.221], [9.274, 7.619, 20.408], [5.628, 10.156, 22.759], [9.132, 4.906, 22.761], [7.322, 6.688, 20.166], [5.633, 5.152, 20.604], [0.348, 2.82, 18.774], [2.131, 3.903, 18.793], [2.21, 7.782, 20.452], [2.127, 3.464, 24.29], [7.335, 3.494, 14.685], [3.879, 3.79, 22.473], [7.432, 9.24, 15.161], [2.049, 5.131, 20.596], [3.94, 6.735, 20.221], [0.646, 8.046, 18.537], [9.128, 1.025, 24.227], [3.88, 9.039, 22.474], [0.378, 1.058, 22.275], [9.218, 5.143, 20.631], [3.92, 2.771, 18.366], [7.378, 6.318, 22.279], [9.08, 10.314, 20.475], [0.354, 6.717, 16.572], [9.129, 3.467, 24.287], [5.627, 6.277, 24.232], [3.926, 7.428, 15.099], [7.379, 2.321, 23.856], [0.583, 6.566, 20.196], [7.378, 9.039, 22.472], [2.127, 1.022, 24.226], [3.878, 2.317, 23.858], [9.212, 4.051, 18.952], [0.333, 10.517, 18.595], [0.416, 5.324, 18.532], [7.599, 6.309, 15.655], [5.327, 0.754, 15.763], [6.341, 2.988, 17.269], [8.939, 9.649, 17.211], [2.28, 6.213, 16.778], [7.859, 1.064, 14.64], [3.788, 5.31, 18.747], [7.252, 4.51, 16.119], [3.704, 7.865, 18.36], [7.58, 8.086, 16.588], [7.51, 8.37, 18.816], [6.816, 0.536, 18.21], [9.118, 7.128, 17.537], [0.251, 3.356, 15.688], [9.9, 8.842, 11.526], [5.327, 1.315, 17.453], [5.786, 2.458, 19.955], [0.191, 8.4, 15.564], [4.083, 6.732, 16.728], [7.367, 5.141, 18.66], [5.159, 9.221, 14.729], [1.705, 3.39, 16.725], [9.363, 8.92, 18.959], [5.645, 7.655, 20.425], [10.042, 1.436, 15.672]]}, "run_times": ["melt and quench of 2 cells with the learned potential PET-MAD, 64 runs (169 atoms): 3,051 to 6,367 s each on 4 vCPUs (AMD EPYC).", "r²SCAN relaxation, 128 runs (169 atoms): 98 to 828 s each on 16 vCPUs (AMD EPYC, Intel Xeon).", "HSE06 single point, 3 runs (169 atoms): 492 to 898 s each on 16 vCPUs (AMD EPYC, Intel Xeon)."]}